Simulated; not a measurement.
{"material": "amorphous SiO₂/largely crystalline HfO₂ with an oxide layer of 50% Ca and 50% Sc", "family": "dipole layers between amorphous silica and largely crystalline hafnia", "design": {"dopant": "Sc", "codopant": "Ca", "share": 50}, "added_cations_1e14_per_cm2": {"Ca": 3.63, "Sc": 3.63}, "method": "Learned potentials made this structure. NEP89 quenched the two films, and PET-MAD relaxed them, and then, with every mass set to 25 u, melted the middle of the stack at 5000 K, held it at 3200 K for 4.5 ps, cooled it to 1400 K in 9 ps and then to 100 K, and relaxed it. r²SCAN at 500 eV (PAW, Γ point, dipole correction) then relaxed it for up to 12 steps, towards 0.12 eV/Å. Atoms tagged 0 stayed where the potentials put them, and those tagged 2 moved as one body. The undoped stacks' and crystalline oxides' values were calculated beforehand in the DFT code, with the same PAW files. A threshold shift is the vacuum step of a blank, which is the same stack with a layer of HfO₂, less this stack's.", "check_against_measurements": "This method missed its check: for six elements, differences between mean shifts were 0.32 V off, where 0.25 was allowed and predicting no change gives 0.44. That supports a large change's direction, and not its size. The other quantities are unchecked. No measured shift was compared for Ca. Measured with Sc alone, in other stacks: −0.05 V for a whole film of its oxide, with fixed charge taken out (Adachi et al., ECS Transactions 11(4), 157, 2007).", "limits": "There is no silicon channel, gate metal or fixed charge, and the layer was put at the interface by hand. The potentials have no explicit long-range electrostatics. PET-MAD's energies favour large dipoles more than r²SCAN's do, so it probably exaggerates differences between layers. The slab's free faces can set its gap. The melt's height is fixed by an assumed volume for each oxide, which the added thickness mostly repeats.", "note": "This is one small glass. Its step scatters from glass to glass by 0.6 to 1.2 V, depending on the layer, so only the mean of many is a prediction. A state's shares are as the DFT code divides it among the atoms, and another division would give other shares.", "zero_of_the_shifts": "The blank only adds HfO₂ to HfO₂, which should shift nothing, yet its vacuum step lies 0.26 ± 0.05 V from that of the stack with no layer, for an unknown cause. So the zero of these shifts is unsure by about that much, and those from the blank were mostly more negative than the measured ones.", "threshold_shift_of_all_cells_V": {"mean": -0.496, "standard_error": 0.076, "cells": 128, "mean_from_the_stack_with_no_layer": -0.231}, "r2SCAN": {"vacuum_step_hafnia_less_silica_eV": -0.052, "slab_gap_eV": 4.067, "highest_filled_state_shares": {"O": 0.94, "Si": 0.01, "Hf": 0.03, "Ca": 0.0, "Sc": 0.03}, "lowest_empty_state_shares": {"O": 0.71, "Si": 0.22, "Hf": 0.01, "Ca": 0.03, "Sc": 0.03}, "threshold_shift_V": -1.571, "largest_force_left_eV_per_angstrom": 0.255, "dopants": {"Ca": {"effective_coordination_number": 4.79, "oxygen_bond_angstrom": 2.315, "share_of_its_oxygens_on_Si": 0.58, "share_of_its_oxygens_on_Hf": 0.42}, "Sc": {"effective_coordination_number": 5.09, "oxygen_bond_angstrom": 2.09, "share_of_its_oxygens_on_Si": 0.44, "share_of_its_oxygens_on_Hf": 0.56}}, "Si_O_Si_bridges": 42, "oxygens_on_one_Si": 12, "O_O_bonds": 0}, "structure_from_the_learned_potentials": {"cell_angstrom": [10.5, 10.5, 29.0], "elements": "O Si O Si O O O Si Si Si Si O O O O O O O Si O O O O O O O O Si Si O O O Si Si Si Si O O O O O Si O Si Si O O Si O O O Si Si Si O O Si O O O O O O O O O O Si Si O O Si O O O O Hf O Hf O Hf O O O O O O O Hf O O O O Hf O Hf Hf Hf Hf Hf O O O O O O O O Hf Hf O O O O O O O O Hf Hf O O Hf O Hf O O Hf O Hf O Hf O O Hf O Hf O Hf Hf O Hf O O O Ca Sc O Ca O O O Sc Ca O Ca O O Sc Sc O O", "tags": "111000110111011110001100110111010010110011110001111000000001000001000001122112111111121221121221221122221211112111222112122222222112112122121122111111111111111111", "positions_angstrom": [[8.312, 3.712, 11.813], [1.452, 0.106, 15.159], [6.499, 2.548, 10.179], [8.991, 2.382, 6.555], [5.299, 9.043, 7.454], [9.316, 6.219, 5.469], [3.98, 8.554, 12.487], [0.593, 9.601, 11.185], [4.609, 7.704, 8.037], [1.836, 3.233, 11.213], [5.305, 7.699, 13.05], [1.747, 10.0, 10.134], [9.418, 9.768, 7.816], [2.381, 10.433, 13.73], [6.894, 5.687, 9.859], [2.59, 3.617, 12.572], [4.274, 5.178, 9.825], [3.86, 3.095, 8.342], [1.38, 1.75, 6.914], [6.755, 5.609, 5.461], [0.216, 9.657, 15.613], [4.894, 7.623, 9.624], [10.026, 8.776, 5.468], [5.055, 3.831, 6.202], [7.501, 1.497, 12.748], [8.484, 1.287, 10.357], [8.08, 2.36, 7.909], [5.428, 6.221, 10.332], [9.677, 4.57, 11.495], [10.062, 5.598, 12.599], [10.437, 7.407, 7.666], [6.453, 8.783, 13.021], [5.292, 5.45, 6.135], [2.692, 6.386, 6.486], [2.559, 0.768, 9.591], [8.342, 5.941, 9.095], [5.455, 6.475, 11.933], [9.498, 5.272, 10.005], [0.071, 2.704, 6.827], [8.96, 0.892, 5.85], [1.942, 4.171, 9.907], [2.612, 8.864, 13.202], [0.222, 3.236, 11.505], [9.077, 9.481, 15.234], [9.948, 10.167, 6.318], [8.339, 5.241, 7.654], [8.464, 3.611, 5.636], [7.418, 1.608, 9.155], [2.436, 8.091, 14.591], [1.341, 8.526, 12.214], [0.98, 1.61, 14.727], [4.161, 2.634, 6.82], [5.199, 0.071, 7.969], [8.218, 5.172, 6.035], [0.951, 0.298, 6.316], [2.693, 2.35, 6.148], [10.4, 7.28, 6.036], [2.547, 5.174, 7.579], [3.906, 0.121, 8.947], [10.054, 8.747, 10.208], [8.208, 7.57, 8.935], [5.4, 6.366, 7.502], [3.919, 6.022, 5.452], [6.625, 0.3, 8.676], [1.715, 1.569, 8.477], [2.57, 1.787, 10.871], [4.995, 1.237, 6.843], [9.597, 8.398, 8.666], [3.162, 4.442, 8.907], [3.12, 7.67, 7.38], [1.366, 6.71, 5.634], [7.613, 2.323, 11.387], [5.62, 4.466, 17.908], [1.822, 9.691, 23.544], [1.823, 6.194, 23.548], [0.116, 2.703, 19.975], [4.01, 4.478, 19.262], [1.82, 2.691, 23.545], [6.532, 9.673, 17.691], [0.252, 6.159, 19.813], [4.009, 0.949, 19.477], [2.973, 4.876, 17.452], [0.32, 0.944, 17.874], [8.235, 5.927, 19.504], [3.007, 2.657, 19.051], [4.227, 4.444, 21.535], [5.342, 9.603, 19.821], [9.477, 4.449, 21.534], [2.973, 7.942, 23.12], [5.194, 0.882, 17.917], [7.586, 8.196, 18.749], [9.48, 7.941, 21.535], [9.1, 8.385, 14.079], [2.969, 0.942, 23.117], [6.748, 0.944, 21.731], [1.506, 6.261, 17.858], [0.387, 9.692, 22.015], [5.638, 6.193, 22.019], [3.965, 7.996, 19.341], [9.402, 7.807, 19.451], [9.474, 0.948, 21.532], [1.502, 4.444, 21.73], [9.513, 9.696, 23.483], [9.511, 2.696, 23.485], [5.385, 6.251, 19.85], [9.515, 6.193, 23.49], [7.68, 0.666, 18.536], [8.61, 0.419, 14.585], [9.512, 1.097, 19.296], [6.74, 6.335, 18.257], [6.752, 4.445, 21.729], [8.157, 9.3, 16.522], [8.345, 3.057, 18.696], [0.144, 7.895, 17.926], [4.223, 0.943, 21.535], [7.074, 6.193, 23.548], [4.264, 9.694, 23.492], [9.418, 3.43, 14.798], [3.059, 2.11, 13.791], [8.219, 0.944, 23.116], [2.864, 6.25, 19.539], [4.264, 6.191, 23.488], [8.223, 7.942, 23.119], [1.507, 7.943, 21.729], [2.97, 4.441, 23.119], [7.071, 2.695, 23.546], [6.754, 7.942, 21.731], [5.634, 2.694, 22.018], [7.073, 9.692, 23.545], [6.533, 2.455, 18.003], [3.276, 3.07, 15.402], [5.635, 9.692, 22.02], [5.531, 9.828, 15.848], [10.283, 9.695, 19.822], [0.384, 2.694, 22.016], [2.734, 7.893, 17.504], [8.221, 4.444, 23.118], [1.498, 0.943, 21.728], [9.584, 4.395, 19.473], [0.386, 6.194, 22.019], [5.441, 2.679, 19.876], [9.514, 4.887, 16.061], [4.229, 7.949, 21.538], [4.261, 2.693, 23.487], [5.288, 7.828, 17.661], [0.381, 7.1, 13.888], [6.35, 0.902, 14.66], [0.112, 4.422, 17.713], [1.794, 2.698, 17.102], [4.855, 1.522, 13.607], [6.527, 2.352, 16.038], [4.958, 7.065, 14.548], [4.099, 8.403, 15.893], [8.236, 9.626, 12.286], [2.475, 0.022, 16.392], [4.659, 4.688, 15.764], [10.341, 0.163, 12.105], [7.827, 5.697, 16.675], [1.26, 9.628, 17.909], [9.611, 1.893, 13.65], [2.774, 9.801, 19.308], [0.539, 6.095, 15.885]]}, "structure_after_r2SCAN": {"cell_angstrom": [10.5, 10.5, 29.0], "elements": "O Si O Si O O O Si Si Si Si O O O O O O O Si O O O O O O O O Si Si O O O Si Si Si Si O O O O O Si O Si Si O O Si O O O Si Si Si O O Si O O O O O O O O O O Si Si O O Si O O O O Hf O Hf O Hf O O O O O O O Hf O O O O Hf O Hf Hf Hf Hf Hf O O O O O O O O Hf Hf O O O O O O O O Hf Hf O O Hf O Hf O O Hf O Hf O Hf O O Hf O Hf O Hf Hf O Hf O O O Ca Sc O Ca O O O Sc Ca O Ca O O Sc Sc O O", "tags": "111000110111011110001100110111010010110011110001111000000001000001000001122112111111121221121221221122221211112111222112122222222112112122121122111111111111111111", "positions_angstrom": [[8.126, 3.691, 11.74], [1.517, -0.368, 14.897], [6.455, 2.422, 10.192], [8.991, 2.382, 6.555], [5.299, 9.043, 7.454], [9.316, 6.219, 5.469], [4.118, 8.399, 12.146], [0.669, 9.456, 11.107], [4.609, 7.704, 8.037], [1.75, 3.198, 11.198], [5.461, 7.705, 12.88], [1.732, 9.92, 10.0], [9.418, 9.768, 7.816], [2.461, 10.105, 13.442], [6.864, 5.584, 9.683], [2.485, 3.502, 12.579], [4.251, 5.191, 9.844], [3.86, 3.095, 8.342], [1.38, 1.75, 6.914], [6.755, 5.609, 5.461], [0.246, 9.13, 15.087], [4.929, 7.615, 9.604], [10.026, 8.776, 5.468], [5.055, 3.831, 6.202], [7.603, 1.283, 12.64], [8.546, 1.294, 10.286], [8.08, 2.36, 7.909], [5.48, 6.193, 10.249], [9.528, 4.492, 11.614], [9.835, 5.261, 12.959], [10.437, 7.407, 7.666], [6.427, 8.989, 12.93], [5.292, 5.45, 6.135], [2.692, 6.386, 6.486], [2.538, 0.732, 9.569], [8.342, 5.941, 9.095], [5.791, 6.501, 11.798], [9.432, 5.394, 10.193], [0.071, 2.704, 6.827], [8.96, 0.892, 5.85], [1.945, 4.135, 9.9], [2.747, 8.566, 12.896], [0.128, 3.245, 11.411], [9.051, 8.989, 14.853], [9.948, 10.167, 6.318], [8.339, 5.241, 7.654], [8.464, 3.611, 5.636], [7.424, 1.596, 9.142], [2.57, 7.721, 14.221], [1.446, 8.261, 11.927], [1.052, 1.161, 14.593], [4.161, 2.634, 6.82], [5.199, 0.071, 7.969], [8.218, 5.172, 6.035], [0.951, 0.298, 6.316], [2.693, 2.35, 6.148], [10.4, 7.28, 6.036], [2.547, 5.174, 7.579], [3.906, 0.121, 8.947], [10.034, 8.684, 10.195], [8.208, 7.57, 8.935], [5.4, 6.366, 7.502], [3.919, 6.022, 5.452], [6.625, 0.3, 8.676], [1.715, 1.569, 8.477], [2.461, 1.708, 10.882], [4.995, 1.237, 6.843], [9.597, 8.398, 8.666], [3.162, 4.442, 8.907], [3.12, 7.67, 7.38], [1.366, 6.71, 5.634], [7.606, 2.226, 11.368], [5.732, 3.95, 17.541], [1.913, 9.163, 23.113], [1.914, 5.666, 23.118], [0.265, 2.194, 19.507], [4.082, 3.964, 18.864], [1.912, 2.163, 23.114], [6.625, 9.145, 17.335], [0.35, 5.633, 19.394], [4.084, 0.43, 19.073], [3.004, 4.307, 17.118], [0.399, 0.378, 17.428], [8.332, 5.388, 19.003], [3.087, 2.122, 18.681], [4.318, 3.916, 21.104], [5.459, 9.081, 19.405], [9.568, 3.921, 21.103], [3.064, 7.414, 22.689], [5.31, 0.374, 17.557], [7.643, 7.675, 18.414], [9.572, 7.413, 21.104], [9.073, 8.072, 13.537], [3.06, 0.414, 22.686], [6.839, 0.416, 21.3], [1.578, 5.73, 17.46], [0.478, 9.164, 21.584], [5.729, 5.665, 21.588], [4.062, 7.447, 18.968], [9.468, 7.262, 19.034], [9.565, 0.42, 21.101], [1.593, 3.916, 21.299], [9.604, 9.168, 23.052], [9.602, 2.168, 23.054], [5.482, 5.736, 19.427], [9.606, 5.665, 23.06], [7.83, 0.127, 18.009], [8.542, -0.011, 14.461], [9.621, 0.593, 18.871], [6.812, 5.836, 17.812], [6.843, 3.917, 21.298], [8.216, 8.547, 16.122], [8.416, 2.468, 18.429], [0.185, 7.376, 17.504], [4.314, 0.415, 21.104], [7.165, 5.665, 23.117], [4.355, 9.166, 23.062], [9.466, 2.937, 14.605], [3.049, 1.752, 13.484], [8.31, 0.416, 22.686], [2.96, 5.722, 19.176], [4.355, 5.663, 23.057], [8.314, 7.414, 22.688], [1.598, 7.415, 21.298], [3.061, 3.913, 22.688], [7.162, 2.167, 23.115], [6.845, 7.414, 21.3], [5.725, 2.166, 21.588], [7.164, 9.164, 23.114], [6.626, 1.927, 17.65], [3.355, 2.472, 15.176], [5.726, 9.164, 21.589], [5.585, 9.448, 15.544], [10.402, 9.167, 19.396], [0.475, 2.166, 21.585], [2.79, 7.387, 17.192], [8.312, 3.916, 22.687], [1.589, 0.415, 21.297], [9.682, 3.873, 19.011], [0.477, 5.666, 21.588], [5.539, 2.157, 19.461], [9.585, 4.653, 15.415], [4.32, 7.421, 21.107], [4.352, 2.165, 23.056], [5.356, 7.336, 17.27], [0.507, 6.952, 13.701], [6.297, 0.432, 14.285], [0.056, 4.042, 17.185], [1.75, 2.291, 16.796], [4.872, 1.294, 13.195], [6.459, 1.978, 15.66], [5.122, 6.97, 14.27], [4.112, 8.054, 15.649], [8.254, 9.434, 11.902], [2.567, -0.649, 16.066], [5.081, 3.798, 15.378], [10.422, -0.015, 12.057], [7.855, 5.263, 16.156], [1.344, 9.055, 17.648], [9.669, 1.367, 13.597], [2.877, 9.27, 18.979], [0.766, 5.715, 15.483]]}, "run_times": ["melt and quench of 2 cells with the learned potential PET-MAD, 64 runs (162 atoms): 2,606 to 8,072 s each on 4 vCPUs (AMD EPYC, Intel Xeon).", "r²SCAN relaxation, 128 runs (162 atoms): 84 to 991 s each on 16 vCPUs (AMD EPYC, Intel Xeon).", "HSE06 single point, 4 runs (162 atoms): 425 to 813 s each on 16 vCPUs (AMD EPYC, Intel Xeon)."]}